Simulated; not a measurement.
{"property": "capture of carriers at a defect's level", "host": "α-Al₂O₃", "formula": "Al2O3", "space_group": "R-3c", "defect": "Hf on a site of Al next to a vacancy of O", "symbol": "Hf_Al–v_O", "level": "(-2/-3)", "series": ["Capture at the levels of Hf_Al–v_O in α-Al₂O₃", "Capture at the (-2/-3) level of Hf_Al in α-Al₂O₃, alone and with a neighbouring defect", "Capture at the (-2/-3) level of v_O in α-Al₂O₃, alone and with a neighbouring defect"], "method": "Every value is calculated by DFT, and not measured, in our plane-wave PAW DFT code. Each is under its method's name: the screened hybrid HSE06; DD-r²SCAN, which is r²SCAN with a share of 1/ε∞ = 0.322 of unscreened exact exchange; the middle-range hybrid HISS; or plain r²SCAN, whose gap is too narrow. The cell has 190 sites, on r²SCAN's lattice, with one mean-value k-point and smooth cutoffs centred on 510 eV (HSE06 and HISS) and 540 eV (DD-r²SCAN and r²SCAN). Each charge's start came from a search of many sites, shapes and spins in r²SCAN and HSE06, on an earlier build. HSE06 relaxed those starts. To find two states that a downhill path joins, one charge's structure is then given the other charge and relaxed. Each method relaxed both states at those spins, and followed each along the line through the minima, with closed shells kept unpolarised. Lower electronic states were searched for at both minima's structures, and not at the other points. The points take a looser SCF tolerance than the default, which moved a test's energy by under 0.2 meV. Where the carrier leaves its orbital on the defect, the difference of the two curves is extended as a straight line. Levels have Kumagai and Oba's correction (Phys. Rev. B 89, 195205), and count from that method's own band edges. The ions beyond the cell are added, as a second vibration that a point charge displaces, to the relaxation energies, Huang–Rhys factors, light, barriers and cross-sections. Cross-sections follow Alkauskas, Yan and Van de Walle (Phys. Rev. B 90, 075202), on each method's anharmonic curves. All take HSE06's electron–phonon coupling with the bands within 26 meV of the edge, uncorrected for the cell's charge, and a point charge's Sommerfeld factor at HSE06's harmonic mean mass. That analysis is by our own code. There is no spin–orbit coupling, dispersion term, vibrational entropy or narrowing of the gap by vibrations.", "lab_check": {"result": "This kind missed most of the marks that were set before it was compared with measurements. Only its levels passed. The figures are HSE06's, mostly for Si, Ge and GaN, and no gate oxide or silicon nitride was checked.", "levels": "Passed in HSE06 and DD-r²SCAN, and missed in the other two. 55 of 57 were found, and missed by 0.13 eV on average (10% of the gap), and by up to 0.67. DD-r²SCAN's missed by 0.13, HISS's by 0.18 and r²SCAN's by 0.28. Differences within a host missed by 0.14 eV, which is 90% of their mean size, though those over 0.2 eV had the right sign in 93% of pairs. The only three in oxides (Ga₂O₃ and ZnO) were all about 0.4 eV too shallow (34 to 71% of their depth). HSE06's gaps of GaN and AlN are 8% too narrow, and the other hybrids' 5 to 16% too wide. Oxides' gaps may be further off.", "relaxation_energies": "Missed. 20 were too large by 0.17 eV on average (53% of the measured mean), as an offset and not a factor, and the other hybrids' were larger still. In GaN about 0.07 eV of that comes from how the measured ones are defined. Changes within a host were good to 28%, and those over 0.1 eV had the right sign in 96% of pairs. Ten phonon energies were 37% too low, largely as they leave out the ions beyond the cell.", "light": "Missed. All 16 energies were too low, by 0.45 eV on average (17%; DD-r²SCAN's missed by 12% and HISS's by 11%) and by up to 1.3 in ZnO, though changes over 0.2 eV within a host all had the right sign. Ten widths in GaN were within 11% on average, but their order was unreliable.", "cross_sections": "Missed badly. 30 of 44 got a value. The 16 that release under three times their relaxation energy were off by a median factor of 10, and by up to 10⁵. The other 14 were off by a median factor of about 6,000, and by up to 10¹⁰ or more, nearly all too low, as were all 7 at attractive centres.", "barriers": "Missed. The cross-sections' own had a value for only 11, which missed by 0.02 eV on average, or as much as their size. Of the 16 classical barriers on the curves, 8 were under 0.1 eV, and the rest were 0.12 to 2.3 eV. So a high barrier or a small cross-section here doesn't show that the real capture is slow."}, "known_error": "A random sample, of 69 levels of 25 defects, was repeated in HSE06 in a cell about twice as large, at one k-point. In gaps over 2 eV the levels moved by 0.3% of the gap on average, the relaxation energies by 1.5% of their mean and the barriers by 5% of theirs. In narrower gaps those were 1.3%, 7% and 27%, the last mostly in a few cases. Cross-sections typically moved under twofold, but at worst by over 10⁵ (in Ge). By the later, fuller set of those repeats, about one in nine distances between the minima, and one in seven Huang–Rhys factors, moved by 10% or more. Searching 26 crossings in all coordinates changed their barriers by about 20% of their mean, and lowered 5 by over 0.1 eV. In a small cell, VASP's HSE06 repeated 172 sums of the two relaxation energies to 0.3% of their mean in the wider gaps, and to 0.5% in the narrower. In one more it ended in another electronic state, and was 55% higher. A barrier that rests on an extended curve is rough. Searching 61 defects again, with three times the random moves, found a lower state at 7 of their 183 stable charges (4%).", "definitions": "Q is the mass-weighted distance along the straight line from the higher charge's minimum (x = 0) to the lower's (x = 1). A charge's relaxation energy is its energy at the other's structure above its own minimum. Its phonon energy is from the cell's curvature along Q about that minimum, and its Huang–Rhys factor counts the phonons in its relaxation. A barrier on the curves is the least classical energy at which the two states meet, with the carrier at its band's edge. Tunnelling or a crossing off the line can make a real activation energy far lower, and a repulsive centre's field adds to it. Marcus's is (released − λ)²/4λ, for the mean relaxation energy λ, where the two are within twofold. A capture is inverted if it releases more than the final charge's relaxation energy. Light's energies are vertical ones, between the level and that band's edge. They're given where they lie in the gap and both charges keep the carrier on the defect, and don't show that it glows. A width is at half height, for a Gaussian. It takes one vibration along the line for all those in the cell, and so is narrower than they would give wherever soft and stiff ones both take part. A cross-section is for direct capture by many phonons alone, into one final structure, and is the coefficient over √(3kT/m), with the density-of-states mass. It leaves out capture through excited or hydrogen-like states, other vibrations, Auger capture and light, so a real one can be far larger. The carrier is taken to be in its band, though many oxides trap holes by themselves. A host's atom between the sites, with an empty site beside it, has sometimes just swung aside by about 1 Å, with its bonds whole. A small v is a vacancy.", "band_gap_eV": {"HSE06": 8.11, "DD-r²SCAN": 10.15, "HISS": 9.45, "r²SCAN": 7.15}, "level_above_valence_band_eV": {"HSE06": 7.7, "DD-r²SCAN": 8.96, "HISS": 8.51, "r²SCAN": 7.01}, "distance_between_the_minima_u½Å": {"HSE06": 1.72, "DD-r²SCAN": 1.75, "HISS": 1.7, "r²SCAN": 1.69}, "longest_move_of_an_atom_Å": {"HSE06": 0.21, "DD-r²SCAN": 0.22, "HISS": 0.21, "r²SCAN": 0.21}, "part_of_each_relaxation_energy_from_ions_beyond_the_cell_eV": 0.39, "states": [{"charge": -2, "net_spin_μB": 1, "structure_in_HSE06": "One Hf lies 0.41 Å from a 6-fold site of Al, with 5 O at 2.10 to 2.33 Å and 3 Al at 2.58 to 2.63 Å. A 4-fold site of O is empty, 1.56 Å from the Hf. Of the host's other atoms, these have drawn apart: O–Al from 1.97 to 2.64 Å.", "relaxation_energy_eV": {"HSE06": 1.2, "DD-r²SCAN": 1.24, "HISS": 1.24, "r²SCAN": 1.18}, "phonon_energy_meV": {"HSE06": 49, "DD-r²SCAN": 49, "HISS": 51, "r²SCAN": 49}, "Huang_Rhys_factor": {"HSE06": 20.0, "DD-r²SCAN": 21.0, "HISS": 20.0, "r²SCAN": 20.0}}, {"charge": -3, "net_spin_μB": 0, "structure_in_HSE06": "One Hf lies 0.41 Å from a 6-fold site of Al, with 5 O at 2.10 to 2.35 Å and 3 Al at 2.51 to 2.57 Å. A 4-fold site of O is empty, 1.56 Å from the Hf. Of the host's other atoms, these have drawn together: Al–Al from 3.22 to 2.67 Å. Of the host's other atoms, these have drawn apart: O–Al from 1.97 to 2.80 Å and O–Al from 1.97 to 2.57 Å.", "relaxation_energy_eV": {"HSE06": 1.14, "DD-r²SCAN": 1.2, "HISS": 1.2, "r²SCAN": 1.11}, "phonon_energy_meV": {"HSE06": 46, "DD-r²SCAN": 47, "HISS": 48, "r²SCAN": 46}, "Huang_Rhys_factor": {"HSE06": 20.0, "DD-r²SCAN": 21.0, "HISS": 20.0, "r²SCAN": 19.0}}], "electron_capture": {"reaction": "Hf_Al–v_O(-2) + e⁻ → Hf_Al–v_O(-3)", "centre": "repulsive", "energy_released_eV": {"HSE06": 0.42, "DD-r²SCAN": 1.19, "HISS": 0.94, "r²SCAN": 0.14}, "barrier_on_the_curves_eV": {"DD-r²SCAN": 0.0, "HISS": 0.02}, "Marcus's_barrier_eV": {"HSE06": 0.12, "DD-r²SCAN": 0.0, "HISS": 0.02, "r²SCAN": 0.22}, "absorbed_light_that_frees_the_carrier_eV": {"HSE06": 1.62, "DD-r²SCAN": 2.43, "HISS": 2.18, "r²SCAN": 1.33}, "doubts_on_the_cross_section": "With the coupling at Hf_Al–v_O(-2) instead, HSE06 gives 2.9e-24 cm².", "direct_multiphonon_cross_section_at_300_K_cm²": {"HSE06": 2.9e-21, "DD-r²SCAN": 1.5e-19, "HISS": 8.8e-20, "r²SCAN": 5.9e-23}, "its_range_among_the_hybrids_in_decades": 1.7, "in_HSE06": {"coupling_eV_per_u½Å": 0.014, "coupling_taken_at": "Hf_Al–v_O(-3)", "Sommerfeld_factor_at_300_K": 0.00023, "coefficient_at_300_K_cm³_per_s": 5.4e-14, "cross_section_cm²": {"150 K": 1.1e-22, "450 K": 1.7e-20}, "its_activation_energy_near_300_K_eV": 0.12}}, "hole_capture": {"reaction": "Hf_Al–v_O(-3) + h⁺ → Hf_Al–v_O(-2)", "centre": "attractive", "energy_released_eV": {"HSE06": 7.7, "DD-r²SCAN": 8.96, "HISS": 8.51, "r²SCAN": 7.01}, "barrier_rests_on_an_extended_curve_in": "HSE06, DD-r²SCAN, HISS and r²SCAN", "barrier_on_the_curves_eV": {"HSE06": "over 2.5", "DD-r²SCAN": "over 2.5", "HISS": "over 2.5", "r²SCAN": "over 2.5"}, "Marcus's_barrier_eV": {"HSE06": "over 2.5", "DD-r²SCAN": "over 2.5", "HISS": "over 2.5", "r²SCAN": "over 2.5"}, "emitted_light_eV": {"HSE06": 6.5, "DD-r²SCAN": 7.72, "HISS": 7.27, "r²SCAN": 5.82}, "its_width_at_0_K_eV": {"HSE06": 0.67, "DD-r²SCAN": 0.68, "HISS": 0.68, "r²SCAN": 0.67}, "doubts_on_the_cross_section": "In HSE06 the capture releases over three times its relaxation energy, where one vibration gives far too little, and other routes usually take over. An attractive centre often captures much faster through its hydrogen-like states.", "direct_multiphonon_cross_section_at_300_K_cm²": {"HSE06": "under 1e-24", "DD-r²SCAN": "under 1e-24", "HISS": "under 1e-24", "r²SCAN": "under 1e-24"}, "in_HSE06": {"coupling_eV_per_u½Å": 0.019, "coupling_taken_at": "Hf_Al–v_O(-2)", "Sommerfeld_factor_at_300_K": 46.0}}, "agreement_between_methods": {"the_level_lies": {"in the gap's upper half": "HSE06, DD-r²SCAN, HISS and r²SCAN"}, "the_lower_barrier_on_the_curves_is": {"the electron's": "HSE06, DD-r²SCAN, HISS and r²SCAN"}, "the_electron's_capture_is": {"not inverted": "HSE06, DD-r²SCAN, HISS and r²SCAN"}, "the_hole's_capture_is": {"inverted": "HSE06, DD-r²SCAN, HISS and r²SCAN"}, "range_of_λ_among_the_hybrids_as_percent_of_its_mean": 4}, "atoms_in_HSE06": {"orbital_that_takes_the_carrier": "By Löwdin's projections at x = 0.5 and one k-point, which can make like atoms differ, it has 50% on Hf1 (mostly d), 16% on Al1 (mostly p) and 6% on Al2 (mostly p), and 1% on the half of the atoms that is furthest from the defect.", "bonds_and_near_distances_that_change_most_Å_from_-2_to_-3": ["O6–Al1 2.082 → 2.340", "Al2–Al3 3.696 → 3.546", "Al2–O8 2.133 → 2.276", "Hf1–Al1 2.630 → 2.511", "Al2–Al1 2.758 → 2.668", "Al3–O4 2.260 → 2.333", "Al2–O9 1.956 → 2.019", "Al2–O2 2.092 → 2.153", "Al3–O1 2.274 → 2.334"], "shortest_distances_between_a_vacancy's_neighbours_Å": ["Al–Hf 2.58 → 2.56 (2.65 in the perfect crystal)", "Hf–Al 2.63 → 2.51 (3.50 in the perfect crystal)", "Al–Hf 2.59 → 2.57 (2.79 in the perfect crystal)", "Al–Al 2.57 → 2.59 (2.79 in the perfect crystal)", "Al–Al 2.76 → 2.67 (3.22 in the perfect crystal)", "Al–Al 3.70 → 3.55 (3.50 in the perfect crystal)"], "columns": "atom | place at x = 0, in Å from the defect's middle | move to x = 1, in Å | moments at x = 0 and 1, in μB", "nearest_atoms": ["Hf1 | 0.58 0.02 -0.52 | 0.00 0.00 0.00 | 0.47 0.00", "Al1 | -1.32 -1.01 0.97 | 0.03 -0.03 -0.21 | 0.13 0.00", "Al2 | -1.59 1.42 -0.31 | 0.05 0.02 0.10 | 0.06 0.00", "Al3 | 0.82 -0.10 2.05 | -0.08 0.01 -0.01 | 0.05 0.00", "O1 | 1.74 1.38 0.59 | 0.04 0.03 -0.01 | 0.04 0.00", "O2 | -0.12 1.52 -1.80 | 0.02 0.00 -0.02 | 0.01 0.00", "O3 | 0.10 -1.65 -1.72 | 0.05 -0.03 -0.06 | 0.05 0.00", "O4 | 1.76 -1.48 0.52 | 0.02 0.00 -0.04 | 0.01 0.00", "O5 | 2.60 0.13 -1.67 | 0.01 0.00 -0.01 | 0.01 0.00", "O6 | -2.20 -0.11 2.63 | -0.03 0.02 0.06 | 0.00 0.00", "O7 | -0.77 -2.91 0.52 | 0.00 -0.10 -0.01 | 0.04 0.00", "O8 | -2.35 0.11 -1.81 | -0.04 0.00 -0.04 | 0.01 0.00", "O9 | -2.29 2.66 -1.64 | 0.01 0.00 0.01 | 0.00 0.00"]}, "curves_in_HSE06": {"columns": "x | Q in u½Å | the cell's energy in eV above its own minimum, of Hf_Al–v_O(-2) | of Hf_Al–v_O(-3). Brackets mark a point that the curve leaves out, as one charge's electrons are changing their state there or before it, and a dash one that wasn't obtained.", "points": ["-1.62 | -2.78 | 2.627 | –", "-1.22 | -2.10 | 1.422 | (3.271)", "-0.82 | -1.41 | 0.615 | (2.335)", "-0.41 | -0.71 | 0.148 | 1.470", "0.00 | 0.00 | 0.000 | 0.749", "0.25 | 0.43 | 0.052 | 0.422", "0.50 | 0.86 | 0.206 | 0.188", "0.75 | 1.29 | 0.458 | 0.047", "1.00 | 1.72 | 0.805 | 0.000", "1.43 | 2.46 | 1.623 | 0.141", "1.89 | 3.24 | 2.790 | 0.603", "2.36 | 4.04 | (4.239) | 1.403", "2.84 | 4.87 | – | 2.602"]}, "host_crystal": {"primitive_cell_Å": ["-4.7596 0.0000 0.0000", "2.3798 -4.1219 0.0000", "-2.3798 1.3740 4.3321"], "supercell_matrix": [[-2, -3, -1], [0, 2, -1], [3, 0, -1]], "nearest_image_Å": 12.7, "means_over_directions_in_r²SCAN": {"optical_permittivity": 3.1, "static_permittivity": 10.1, "mean_longitudinal_optical_phonon_meV": 108}, "masses_of_one_band_and_valley_in_HSE06": {"electron": {"density_of_states": 0.38, "harmonic_mean": 0.38}, "hole": {"density_of_states": 2.1, "harmonic_mean": 0.9}}}, "run_times": ["HSE06 relaxation and search for lower electronic states in our DFT code, 3 runs (189 atoms): 22 to 27 s each on one H100.", "HSE06 in our DFT code: both charges' relaxations, the points of both curves, and the searches for lower electronic states (189 atoms): 146 s on one H100.", "HSE06 relaxation of the perfect supercell, and band edges in the primitive cell, in our DFT code (190 atoms): 22 s on one H200.", "HSE06 electron–phonon couplings with the band edges in our DFT code (189 atoms): 115 s on one H100.", "DD-r²SCAN in our DFT code: both charges' relaxations, the points of both curves, and the searches for lower electronic states (189 atoms): 269 s on one H100.", "DD-r²SCAN relaxation of the perfect supercell, and band edges in the primitive cell, in our DFT code (190 atoms): 14 s on one H200.", "HISS in our DFT code: both charges' relaxations, the points of both curves, and the searches for lower electronic states (189 atoms): 226 s on one H100.", "HISS relaxation of the perfect supercell, and band edges in the primitive cell, in our DFT code (190 atoms): 28 s on one H200.", "r²SCAN in our DFT code: both charges' relaxations, the points of both curves, and the searches for lower electronic states (189 atoms): 755 s on 32 vCPUs (AMD EPYC 9755).", "r²SCAN relaxation of the perfect supercell, and band edges in the primitive cell, in our DFT code (190 atoms): 12 s on 32 vCPUs (AMD EPYC)."]}